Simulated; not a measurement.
{"formula": "KBr", "space_group": "Fm-3m", "property": "relaxed structure and ground state", "method": {"name": "optB86b-vdW", "program": "VASP 6.6.1", "in_general": "The crystal is relaxed with density functional theory in VASP, a plane-wave PAW code, using optB86b-vdW, a nonlocal van der Waals functional, with spin. DFT starts from a learned potential's guess (PET-MAD or PET-OMat) where that lies near the starting structure, and from the starting structure too where the guess goes far. A few collinear magnetic orders are tried wherever a moment survives, and the relaxation keeps the starting symmetry unless such an order lowers it. All this is at 0 K, for perfectly ordered crystals, without zero-point energy, spin–orbit coupling or a Hubbard U. VASP gives the energies, forces and stresses, and our own optimiser moves the atoms and the cell, with the stress corrected for the finite cutoff."}, "values": {"volume_Å3_per_atom": 35.28, "density_g_per_cm3": 2.8, "formation_energy_eV_per_atom": -1.823, "band_gap_eV": 4.4, "least_direct_gap_eV": 4.4, "magnetic_order": "none"}, "structure": {"cell": {"a": 6.56}, "sites": [["K", "4a", 0, 0, 0], ["Br", "4b", 0.5, 0.5, 0.5]], "relaxed_in": "optB86b-vdW", "starting_structure": "a measured one from the Crystallography Open Database", "before_relaxation": {"space_group": "Fm-3m", "cell": {"a": 6.585}, "sites": [["K", "4a", 0, 0, 0], ["Br", "4b", 0.5, 0.5, 0.5]]}}, "measured": ["Measured at an unlisted temperature: a = 6.600 Å (Wyckoff, Crystal Structures, volume 1, 1963; COD 9008650). The relaxed volume is 1.8% smaller.", "The calculation began from the structure of COD 9009734 (the Crystallography Open Database).", "That cell is probably in kX units, and so 0.2% too short, which makes its volume 0.6% too small."], "notes_on_the_results": {"notes": ["Relaxed KBr: space group Fm-3m, 2 atoms in the primitive cell, 35.28 Å³ per atom, 2.80 g/cm³", "Neighbours: K has 6 Br at 3.28 Å [KBr₆ octahedron]. Br has 6 K at 3.28 Å.", "Formation energy: −1.823 eV per atom, from bcc K (space group Im-3m) and solid Br₂ (space group Cmce).", "Magnetism: no moments survive from a start with parallel spins.", "Band gap (optB86b-vdW): 4.40 eV, direct, at Γ."]}, "run_times": {"this_calculation": ["VASP, optB86b-vdW single point (2 atoms, 4×4×4 k-mesh, spin-polarised, light settings): 13 s on 16 vCPUs (Intel Xeon).", "The learned potential PET-OMat, finite-difference Hessian to precondition DFT's relaxation, 2 runs (2 atoms): 9 to 10 s each on 4 vCPUs (AMD EPYC).", "VASP, optB86b-vdW relaxation, 2 runs (2 atoms, 3 steps): 31 s (4×4×4 k-mesh) and 32 s (7×7×7 k-mesh) on 16 vCPUs (AMD EPYC).", "VASP, optB86b-vdW single point with band energies (2 atoms, 5×5×5 k-mesh, bands at 49 k-points): 19 s on 16 vCPUs (AMD EPYC).", "Together these used 27 vCPU-minutes."]}}